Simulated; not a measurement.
{"material": "amorphous Ti₀.₆B₀.₄O₁.₃₁N₀.₃₃ on GaN", "family": "amorphous insulators on GaN and silicon carbide", "design": {"channel": "GaN", "host": "Ti", "guest": "B", "share": 0.4, "nitrogen": 0.2}, "what": "one cell of amorphous Ti₀.₆B₀.₄O₁.₃₁N₀.₃₃", "formula": "Ti27B18N14O60", "method": "Quenched from the melt with the learned potential PET-MAD, which also gave the vibrations, and relaxed with its cell in r²SCAN (our DFT code). The gap with vibrations is from one snapshot, so its difference from the gap at rest is noisy. A gap is at Γ. It passes over one filled level for every 20 anions, and up to as many empty ones that are spread over fewer than ten atoms. The optical permittivity is from r²SCAN in VASP.", "check_against_measurements": {"summary": "Barriers for holes were compared with 18 photoemission values from three groups, mostly of simple oxides on GaN. A change of insulator within one group's values was 0.63 eV off, against 1.03 eV for predicting no change, but among the metal oxides alone it was hardly better than predicting no change. Barriers for electrons failed the same check (1.6 eV off, no better than no change), and oxynitrides, the interface's own dipole and the other properties are unchecked.", "properties": {"barrier for holes": {"bar": "missed, with an error in a change of 0.63 eV, where 0.5 was allowed and predicting no change gives 1.03", "least_change_taken_as_resolved": "0.65 eV"}}, "failed": {"barrier for electrons": "an error in a change of 1.63 eV, against a bar of 0.50 and 1.60 for predicting no change"}}, "known_limit": "Against 12 measured cases on GaN and SiC, ten of this method's conduction edges were within about 0.8 eV, as often high as low. MgO's was about 3 eV too low, and that of an oxide of Al and Ti 1.5 eV too high. So a change in the barrier for electrons between insulators was no better than predicting none.", "caveats": ["By our own rule, a cell is partly crystallised if its cations' strongest Bragg peak is over half a perfect crystal's. Glassy ones have 0.15 to 0.4 of it, and some lie between.", "The hybrid's gaps of these glasses can miss those of real films by about 2 eV either way. Silica's is 9.9 eV against a measured 8.9 (Afanas'ev and Stesmans, 2000), and MgO's barriers on GaN are 2.3 eV for holes and 0.1 for electrons, against a measured 1.2 and 2.8 (Supardan and colleagues, 2019)."], "quench_ps": 15.0, "partly_crystallised": false, "density_g_cm3": 2.912, "optical_permittivity_zz": 4.507, "gap_ev": {"r2scan": 2.828, "hse06": 3.824, "dielectric_dependent_pbe0": 4.34, "dielectric_dependent_pbe0_with_vibrations": 4.139}, "cations": {"B": {"anions_around": 3.0, "median_bond_angstrom": 1.383}, "Ti": {"anions_around": 5.296, "median_bond_angstrom": 1.931}}, "largest_force_left_ev_angstrom": 0.036, "structure_from_learned_potential": {"lattice_angstrom": [[11.532, 0.0, 0.0], [0.0, 11.532, 0.0], [0.0, 0.0, 11.532]], "sites_fractional": [["O", 0.9546, 0.462, 0.6525], ["O", 0.2079, 0.5872, 0.3791], ["O", 0.0062, 0.346, 0.2206], ["O", 0.6316, 0.1174, 0.9202], ["Ti", 0.276, 0.9804, 0.0707], ["Ti", 0.177, 0.974, 0.5563], ["B", 0.7136, 0.448, 0.1977], ["Ti", 0.0513, 0.5077, 0.5393], ["O", 0.1539, 0.8578, 0.4246], ["O", 0.721, 0.1637, 0.5761], ["O", 0.0121, 0.5559, 0.8793], ["Ti", 0.4982, 0.1399, 0.2685], ["Ti", 0.3147, 0.8141, 0.8253], ["N", 0.011, 0.8236, 0.2448], ["B", 0.3316, 0.1899, 0.0823], ["Ti", 0.6154, 0.828, 0.7148], ["B", 0.766, 0.7742, 0.3908], ["O", 0.2221, 0.2394, 0.7019], ["O", 0.9817, 0.1789, 0.6502], ["B", 0.2808, 0.4933, 0.3581], ["O", 0.5622, 0.8277, 0.5402], ["B", 0.3101, 0.3264, 0.2366], ["O", 0.283, 0.1435, 0.9857], ["B", 0.6577, 0.6003, 0.0416], ["O", 0.361, 0.8612, 0.1215], ["O", 0.6269, 0.2251, 0.7452], ["B", 0.3372, 0.2109, 0.6774], ["Ti", 0.0656, 0.4851, 0.2688], ["O", 0.3887, 0.2506, 0.5796], ["O", 0.7496, 0.8726, 0.6432], ["O", 0.8907, 0.683, 0.722], ["O", 0.9972, 0.5827, 0.1707], ["O", 0.1665, 0.4992, 0.0024], ["B", 0.0371, 0.2604, 0.9065], ["O", 0.0885, 0.3612, 0.8727], ["O", 0.4538, 0.865, 0.7326], ["N", 0.1204, 0.6505, 0.591], ["O", 0.5969, 0.1734, 0.1566], ["O", 0.3729, 0.4633, 0.4261], ["Ti", 0.402, 0.8633, 0.5745], ["Ti", 0.8937, 0.8226, 0.6396], ["Ti", 0.9903, 0.888, 0.3974], ["O", 0.6872, 0.5411, 0.9425], ["Ti", 0.2197, 0.7218, 0.473], ["N", 0.619, 0.7213, 0.0428], ["O", 0.714, 0.8673, 0.3359], ["O", 0.3794, 0.1381, 0.7594], ["O", 0.0742, 0.1533, 0.8681], ["Ti", 0.4505, 0.325, 0.4594], ["N", 0.1612, 0.0117, 0.7148], ["Ti", 0.5393, 0.7087, 0.4318], ["B", 0.8405, 0.4355, 0.6326], ["Ti", 0.8973, 0.2817, 0.1298], ["N", 0.8448, 0.7134, 0.9459], ["O", 0.3685, 0.0997, 0.157], ["O", 0.9526, 0.8833, 0.785], ["O", 0.1279, 0.9969, 0.117], ["O", 0.1542, 0.1182, 0.4887], ["Ti", 0.9783, 0.9638, 0.1703], ["B", 0.6374, 0.9292, 0.269], ["O", 0.2711, 0.9477, 0.9074], ["Ti", 0.721, 0.2753, 0.4609], ["O", 0.1607, 0.727, 0.7949], ["Ti", 0.7093, 0.0821, 0.0844], ["O", 0.5672, 0.2263, 0.3876], ["O", 0.51, 0.7322, 0.2714], ["N", 0.2577, 0.8031, 0.6305], ["O", 0.3698, 0.2612, 0.3192], ["O", 0.7661, 0.3654, 0.1297], ["Ti", 0.1089, 0.2335, 0.5815], ["O", 0.8175, 0.1961, 0.3605], ["N", 0.3274, 0.306, 0.1159], ["O", 0.1329, 0.3754, 0.514], ["Ti", 0.461, 0.7304, 0.121], ["B", 0.7196, 0.552, 0.3618], ["O", 0.8197, 0.3698, 0.5362], ["O", 0.7892, 0.0059, 0.9613], ["B", 0.1732, 0.722, 0.6769], ["O", 0.3826, 0.735, 0.9246], ["O", 0.6591, 0.9097, 0.8516], ["N", 0.0006, 0.9402, 0.5736], ["O", 0.6588, 0.9448, 0.1495], ["O", 0.9453, 0.2664, 0.9828], ["Ti", 0.5938, 0.4907, 0.6474], ["B", 0.7068, 0.1532, 0.6916], ["O", 0.0626, 0.7666, 0.0014], ["Ti", 0.3085, 0.4685, 0.0622], ["B", 0.8693, 0.1153, 0.2937], ["B", 0.0866, 0.4738, 0.9179], ["B", 0.5929, 0.2141, 0.8574], ["O", 0.3846, 0.5931, 0.1247], ["N", 0.9477, 0.0248, 0.3262], ["N", 0.7113, 0.6634, 0.3902], ["Ti", 0.9632, 0.7291, 0.1115], ["B", 0.7142, 0.0266, 0.8636], ["O", 0.5875, 0.3749, 0.5367], ["N", 0.2416, 0.4287, 0.2597], ["Ti", 0.7641, 0.6033, 0.8171], ["N", 0.852, 0.1195, 0.1649], ["N", 0.7162, 0.4428, 0.324], ["O", 0.3774, 0.7458, 0.4528], ["O", 0.637, 0.6786, 0.7523], ["O", 0.8586, 0.8614, 0.1073], ["B", 0.4751, 0.3954, 0.8668], ["Ti", 0.7391, 0.8273, 0.9967], ["O", 0.5264, 0.2955, 0.9099], ["O", 0.663, 0.5436, 0.1472], ["O", 0.7654, 0.0729, 0.7598], ["Ti", 0.0009, 0.0297, 0.7198], ["O", 0.5504, 0.9947, 0.3148], ["O", 0.8667, 0.7913, 0.4535], ["Ti", 0.9908, 0.7177, 0.8621], ["Ti", 0.2324, 0.1048, 0.8287], ["O", 0.3941, 0.4483, 0.9329], ["O", 0.5382, 0.5959, 0.5401], ["O", 0.4972, 0.4413, 0.7596], ["O", 0.9832, 0.5229, 0.3989], ["O", 0.3421, 0.9937, 0.5277], ["N", 0.7502, 0.4808, 0.705]]}, "structure_after_r2scan": {"lattice_angstrom": [[11.406, 0.284, -0.108], [0.284, 11.429, 0.363], [-0.108, 0.363, 11.581]], "sites_fractional": [["O", 0.9579, 0.4569, 0.6366], ["O", 0.2085, 0.5933, 0.3822], ["O", 0.003, 0.3263, 0.2112], ["O", 0.6362, 0.1253, 0.9142], ["Ti", 0.2722, 0.9817, 0.0681], ["Ti", 0.1827, 0.9828, 0.5419], ["B", 0.7, 0.442, 0.2027], ["Ti", 0.0627, 0.5049, 0.5331], ["O", 0.1619, 0.8619, 0.4236], ["O", 0.7277, 0.1678, 0.5767], ["O", 0.9749, 0.5512, 0.8864], ["Ti", 0.491, 0.1401, 0.2626], ["Ti", 0.3103, 0.8143, 0.8253], ["N", 0.0153, 0.8169, 0.2491], ["B", 0.3176, 0.1969, 0.0791], ["Ti", 0.6253, 0.8328, 0.7238], ["B", 0.7731, 0.7667, 0.393], ["O", 0.234, 0.2558, 0.7165], ["O", 0.9771, 0.1926, 0.6304], ["B", 0.2746, 0.4947, 0.3544], ["O", 0.5689, 0.8128, 0.549], ["B", 0.2968, 0.3297, 0.2315], ["O", 0.2751, 0.1537, 0.9805], ["B", 0.6564, 0.6017, 0.0481], ["O", 0.3624, 0.8573, 0.1203], ["O", 0.6392, 0.2468, 0.7408], ["B", 0.3442, 0.2091, 0.6857], ["Ti", 0.0526, 0.4649, 0.2605], ["O", 0.3831, 0.2339, 0.5776], ["O", 0.7505, 0.8927, 0.6415], ["O", 0.9041, 0.6929, 0.7268], ["O", 0.9817, 0.5725, 0.1616], ["O", 0.156, 0.5133, 0.9891], ["B", 0.0254, 0.2621, 0.9026], ["O", 0.0808, 0.3638, 0.8831], ["O", 0.4556, 0.8576, 0.7389], ["N", 0.1276, 0.6469, 0.592], ["O", 0.584, 0.1758, 0.147], ["O", 0.376, 0.4596, 0.4138], ["Ti", 0.4051, 0.8503, 0.5831], ["Ti", 0.8911, 0.8279, 0.6325], ["Ti", 0.9959, 0.8779, 0.395], ["O", 0.7122, 0.5471, 0.9612], ["Ti", 0.2264, 0.7167, 0.4766], ["N", 0.6159, 0.7239, 0.048], ["O", 0.7146, 0.8618, 0.3359], ["O", 0.3864, 0.1273, 0.7672], ["O", 0.0677, 0.1596, 0.8603], ["Ti", 0.4418, 0.3118, 0.4536], ["N", 0.1588, 0.0452, 0.6911], ["Ti", 0.5499, 0.6972, 0.4444], ["B", 0.8417, 0.4382, 0.6412], ["Ti", 0.8888, 0.2791, 0.1196], ["N", 0.8541, 0.7303, 0.9559], ["O", 0.3573, 0.1018, 0.1557], ["O", 0.9582, 0.8925, 0.7848], ["O", 0.1231, 0.9947, 0.1123], ["O", 0.1551, 0.1298, 0.4737], ["Ti", 0.9736, 0.9601, 0.1695], ["B", 0.6341, 0.9265, 0.2668], ["O", 0.2629, 0.9511, 0.9045], ["Ti", 0.714, 0.2803, 0.4521], ["O", 0.1558, 0.7218, 0.7952], ["Ti", 0.7029, 0.085, 0.0827], ["O", 0.5676, 0.2225, 0.3767], ["O", 0.5101, 0.7222, 0.2836], ["N", 0.2555, 0.8038, 0.6365], ["O", 0.3607, 0.2562, 0.3132], ["O", 0.7543, 0.3629, 0.1348], ["Ti", 0.1227, 0.2245, 0.5897], ["O", 0.816, 0.1943, 0.3625], ["N", 0.3099, 0.3143, 0.1106], ["O", 0.1522, 0.3743, 0.5252], ["Ti", 0.4632, 0.7204, 0.1332], ["B", 0.7294, 0.5434, 0.3652], ["O", 0.7821, 0.39, 0.5527], ["O", 0.7945, 0.0072, 0.9687], ["B", 0.1726, 0.7184, 0.678], ["O", 0.3746, 0.7251, 0.9259], ["O", 0.6652, 0.922, 0.8539], ["N", 0.0006, 0.9438, 0.568], ["O", 0.6517, 0.9455, 0.1473], ["O", 0.9267, 0.2642, 0.9708], ["Ti", 0.6214, 0.4502, 0.6462], ["B", 0.7168, 0.1645, 0.6911], ["O", 0.0713, 0.7669, 0.0048], ["Ti", 0.3043, 0.4801, 0.0455], ["B", 0.8655, 0.1147, 0.2951], ["B", 0.0679, 0.4769, 0.9192], ["B", 0.5985, 0.2272, 0.8517], ["O", 0.3798, 0.5875, 0.127], ["N", 0.95, 0.0205, 0.3221], ["N", 0.7279, 0.6541, 0.3911], ["Ti", 0.964, 0.727, 0.1071], ["B", 0.7227, 0.0332, 0.8666], ["O", 0.5735, 0.354, 0.528], ["N", 0.2269, 0.4317, 0.2622], ["Ti", 0.8017, 0.5885, 0.8376], ["N", 0.8411, 0.1212, 0.1669], ["N", 0.716, 0.4354, 0.3281], ["O", 0.3877, 0.7234, 0.4764], ["O", 0.6726, 0.695, 0.7757], ["O", 0.8525, 0.8568, 0.1204], ["B", 0.4753, 0.4088, 0.8573], ["Ti", 0.7368, 0.8329, 0.0025], ["O", 0.5274, 0.3039, 0.9039], ["O", 0.6354, 0.5356, 0.1507], ["O", 0.7782, 0.0831, 0.7651], ["Ti", 0.9945, 0.0377, 0.698], ["O", 0.5434, 0.9901, 0.3114], ["O", 0.8705, 0.7863, 0.4625], ["Ti", 0.993, 0.7457, 0.8632], ["Ti", 0.2298, 0.1111, 0.828], ["O", 0.3906, 0.4599, 0.92], ["O", 0.5775, 0.5756, 0.5493], ["O", 0.505, 0.4548, 0.7519], ["O", 0.9862, 0.5067, 0.3931], ["O", 0.3475, 0.9846, 0.5194], ["N", 0.7673, 0.4749, 0.7318]]}, "run_times": ["r²SCAN and HSE06 on the channel's crystal in our DFT code (4 atoms): 11 s on 16 vCPUs (Intel Xeon).", "melt, quench and vibrations of the glass with PET-MAD, 6 runs (119 atoms): 1,343 to 1,456 s each on 4 vCPUs (Intel Xeon).", "r²SCAN relaxation of the glass in our DFT code, 6 runs (119 atoms): 259 to 943 s each on 16 vCPUs (AMD EPYC, Intel Xeon).", "levels of the glass in our DFT code, once with HSE06 and twice with dielectric-dependent PBE0, 6 runs (119 atoms): 403 to 967 s each on 16 vCPUs (AMD EPYC, Intel Xeon).", "melt and quench of the insulator on the channel with PET-MAD, 10 runs (300 atoms): 793 to 1,787 s each on 16 vCPUs (AMD EPYC, Intel Xeon).", "r²SCAN relaxation of the stack in our DFT code, 10 runs (390 atoms): 435 to 872 s each on 16 vCPUs (AMD EPYC, Intel Xeon)."]}